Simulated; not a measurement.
{"title": "N in place of Si, by its depth in Si(001)-2×1, with its top two layers of Ge", "sort": "surface segregation", "process": "epitaxy on Si from the vapour, or its doping, pretreatment or contamination", "equation": "N (deep) + Si (shallow) → N (shallow) + Si (deep)", "surface": "Si(001)-2×1, with its top two layers of Ge: rows of dimers, eight to a cell. It is clean.", "series": [{"series": "surface segregation, as the dopant changes (crystal: Si; face: (001)-2×1; cover: none; top layers: with its top two layers of Ge; where the dopant replaces only Si, whose outermost layer is the buried third one)", "what_changes": "the dopant", "here": "N"}, {"series": "surface segregation, as the top layers change (dopant: N; crystal: Si; face: (001)-2×1; cover: none)", "what_changes": "the top layers", "here": "with its top two layers of Ge, where the dopant replaces only Si, whose outermost layer is the buried third one"}], "method": {"slab": "The slab has 14 atomic layers, and was built at the bulk's r²SCAN+rVV10 lattice constants. Its lowest two layers are held, as is the underside's ending of H. The top's reconstruction and cover were chosen, and weren't tested against others. The dopant was relaxed from the lattice's sites, and from those with four neighbours in the lattice also with one bond stretched. No other form, such as an interstitial, was searched for. For this record DFT relaxed all but the 64 held atoms of the slab's 256 (Ge₃₂Si₁₉₁NH₃₂), in a periodic cell of 15.37 by 15.37 Å at 90° (2.36 nm²) that is 32.5 Å high.", "dft": "Plane-wave PAW DFT in our DFT code, with a cutoff of 510 eV (around which the plane waves fade out), the single k-point (0.25, 0.25), Gaussian smearing of 0.02 eV and a dipole correction. Structures were converged on r²SCAN+rVV10's own forces, to 0.03 eV/Å unless a doubt says otherwise, by our optimiser, in which a learned potential only chooses the next point. Each energy is then a single point with a search for lower electronic states, magnetic ones included. The values in HSE06-D3(BJ), rev-vdW-DF2 and RPBE are such single points on r²SCAN+rVV10's structures, and not those methods' own minima or saddles. RPBE has no dispersion term, so can put a state that dispersion binds, as it does a large adsorbed molecule, far too high.", "search": "Each slab was relaxed by DFT from the built lattice, with no search for rebuilt forms, so a lower form may exist.", "warnings": "The optimiser's points go through the program's interface for dynamics, which can warn of a trajectory's energy whenever the search jumps to an unrelated structure. A real change of electronic state at a given structure shows against its single point, and is then listed as a doubt."}, "known_errors": ["This sort of step missed our check against measurements. Against 6 measured segregation enthalpies on Si(001) and Ge(001), r²SCAN+rVV10 was off by 0.29 eV on average (53% of their mean size), and too low in 4. On the same structures the error was 0.30 eV (53%) in HSE06-D3(BJ), 0.26 eV (47%) in rev-vdW-DF2, 0.28 eV (51%) in RPBE. Of 9 differences over 0.3 eV between those cases, r²SCAN+rVV10 had the right sign in 8, and was off by 0.39 eV (72%) on average. The references are all one laboratory's, from growth that may not have reached equilibrium, and no compound was checked.", "On our structures, mostly of non-metals, VASP's single points repeated 133 of r²SCAN+rVV10's barriers to 0.008 eV on average (1% of their mean size), and 159 reaction energies to 0.012 eV (1%). A finer k-mesh moved such values by under 0.01 eV on average (under 1%), and by 0.17 eV at most.", "Segregation energies can depend more on the k-mesh than that average, where the dopant gives a carrier. A dopant can also give its carrier to the surface's own states, and its energy then needn't have levelled off by the deep reference's layer.", "Energies are electronic ones, extrapolated to no smearing, with no zero-point, thermal or entropy terms and no spin–orbit coupling. They hold for this slab and coverage, and the slab's size wasn't varied for this case."], "doubts": ["Some of these results are doubtful; see the notes after them."], "values": [{"quantity": "segregation energy to the third atomic layer (between the dimer rows)", "definition": "The neutral slab's energy with the N atom there, less that with it in the ninth atomic layer, so it's negative where the shallower site is favoured. There is one N atom to 236 Å² of the face, so neither state is the dilute bulk's.", "eV": {"r²SCAN+rVV10": 0.07, "HSE06-D3(BJ)": 0.14, "rev-vdW-DF2": -0.12, "RPBE": -0.19}, "agreement": "The slab's 3 methods with dispersion disagree on the sign, and span 0.26 eV. RPBE, without dispersion, has the opposite sign to r²SCAN+rVV10."}, {"quantity": "segregation energy to the third atomic layer (under a dimer row)", "definition": "As for the value before, at this site.", "eV": {"r²SCAN+rVV10": -1.04, "HSE06-D3(BJ)": -0.93, "rev-vdW-DF2": -1.08, "RPBE": -1.06}, "agreement": "The slab's 3 methods with dispersion agree on the sign, and span 0.15 eV, or 14% of r²SCAN+rVV10's value. RPBE, without dispersion, has the same sign as r²SCAN+rVV10."}, {"quantity": "segregation energy to the fourth atomic layer (between the dimer rows)", "definition": "As for the value before, at this site.", "eV": {"r²SCAN+rVV10": -0.14, "HSE06-D3(BJ)": -0.07, "rev-vdW-DF2": -0.22, "RPBE": -0.23}, "agreement": "The slab's 3 methods with dispersion agree on the sign, and span 0.15 eV, or 107% of r²SCAN+rVV10's value. RPBE, without dispersion, has the same sign as r²SCAN+rVV10."}, {"quantity": "segregation energy to the fourth atomic layer (under a dimer row)", "definition": "As for the value before, at this site.", "eV": {"r²SCAN+rVV10": -1.26, "HSE06-D3(BJ)": -1.0, "rev-vdW-DF2": -1.07, "RPBE": -1.12}, "agreement": "The slab's 3 methods with dispersion agree on the sign, and span 0.26 eV, or 21% of r²SCAN+rVV10's value. RPBE, without dispersion, has the same sign as r²SCAN+rVV10."}, {"quantity": "segregation energy to the sixth atomic layer", "definition": "As for the value before, at this site.", "eV": {"r²SCAN+rVV10": -0.05, "HSE06-D3(BJ)": -0.04, "rev-vdW-DF2": -0.07, "RPBE": -0.06}, "agreement": "The slab's 3 methods with dispersion agree on the sign, and span 0.03 eV. RPBE, without dispersion, has the same sign as r²SCAN+rVV10."}], "states": {"about": "All of these are r²SCAN+rVV10's, unless a key names another method. An atom's number is its place in the cell, and a bonded neighbour is any atom within about 1.3 times the sum of the covalent radii, which at a saddle can be a mere contact. Bader's charges are left out where their basins were doubtful, and on a slab with covalent bonds between like atoms, where their signs can mislead. Löwdin's are on another scale, and are too positive by the electrons that their orbitals miss, as their mean shows. Atoms' moments are Hirshfeld's. A slab's gap and edges are those of the whole thin slab at its k-points, surface states and underside included, so they aren't the material's own. Those points omit Γ, so they can overstate even the slab's gap, and serve only to compare states. The dipole is the whole cell's, and is positive where its positive end is on top.", "each": [{"state": "N in the third atomic layer (between the dimer rows)", "formula": "Ge₃₂Si₁₉₁NH₃₂", "forms_relaxed_by_dft": 3, "bonded_neighbours_Å": {"N38": "Si58 1.81, Si54 1.81, Ge22 1.99"}, "loewdin_charges_e": {"N38": -0.82, "mean of all atoms": 0.04}, "moments_muB": {"cell": 1.0, "Ge23": 0.35, "Ge8": 0.12, "Ge7": 0.11}, "gap_eV": {"r²SCAN+rVV10": 0.55, "HSE06-D3(BJ)": 0.86}, "band_edges_from_the_vacuum_eV": {"r²SCAN+rVV10": {"highest_filled": -5.04, "lowest_empty": -4.5}, "HSE06-D3(BJ)": {"highest_filled": -5.12, "lowest_empty": -4.26}}, "dipole_e_Å": 0.0, "positions_Å": "Ge22 4.01 5.85 22.84; N38 5.46 5.76 21.48; Si54 5.68 4.16 20.68; Si58 5.70 7.35 20.65"}, {"state": "N in the third atomic layer (under a dimer row)", "formula": "Ge₃₂Si₁₉₁NH₃₂", "forms_relaxed_by_dft": 3, "bonded_neighbours_Å": {"N39": "Si55 1.86, Si59 1.86, Ge24 2.12, Ge23 2.21"}, "loewdin_charges_e": {"N39": -0.76, "mean of all atoms": 0.04}, "moments_muB": {"cell": 1.0, "Ge11": 0.46}, "gap_eV": {"r²SCAN+rVV10": 0.5, "HSE06-D3(BJ)": 0.8}, "band_edges_from_the_vacuum_eV": {"r²SCAN+rVV10": {"highest_filled": -4.85, "lowest_empty": -4.34}, "HSE06-D3(BJ)": {"highest_filled": -4.9, "lowest_empty": -4.1}}, "dipole_e_Å": -0.14, "positions_Å": "Ge23 7.96 5.76 22.97; Ge24 11.19 5.80 22.90; N39 9.60 5.78 21.49; Si55 9.61 4.17 20.58; Si59 9.59 7.40 20.58"}, {"state": "N in the fourth atomic layer (between the dimer rows)", "formula": "Ge₃₂Si₁₉₁NH₃₂", "forms_relaxed_by_dft": 3, "bonded_neighbours_Å": {"N58": "Si42 1.82, Si74 1.83, Si75 1.83"}, "loewdin_charges_e": {"N58": -0.87, "mean of all atoms": 0.04}, "moments_muB": {"cell": 1.0, "Si38": 0.45}, "gap_eV": {"r²SCAN+rVV10": 0.63, "HSE06-D3(BJ)": 0.92}, "band_edges_from_the_vacuum_eV": {"r²SCAN+rVV10": {"highest_filled": -4.92, "lowest_empty": -4.3}, "HSE06-D3(BJ)": {"highest_filled": -5.0, "lowest_empty": -4.07}}, "dipole_e_Å": -0.03, "positions_Å": "Si42 5.77 9.27 21.51; N58 5.76 8.08 20.14; Si74 4.19 7.79 19.25; Si75 7.34 7.77 19.26"}, {"state": "N in the fourth atomic layer (under a dimer row)", "formula": "Ge₃₂Si₁₉₁NH₃₂", "forms_relaxed_by_dft": 3, "bonded_neighbours_Å": {"N59": "Si39 1.80, Si75 1.82, Si76 1.83"}, "loewdin_charges_e": {"N59": -0.88, "mean of all atoms": 0.04}, "moments_muB": {"cell": 1.0, "Ge11": 0.52}, "gap_eV": {"r²SCAN+rVV10": 0.68, "HSE06-D3(BJ)": 1.03}, "band_edges_from_the_vacuum_eV": {"r²SCAN+rVV10": {"highest_filled": -5.03, "lowest_empty": -4.35}, "HSE06-D3(BJ)": {"highest_filled": -5.13, "lowest_empty": -4.1}}, "dipole_e_Å": -0.06, "positions_Å": "Si39 9.61 6.10 21.38; N59 9.60 7.37 20.10; Si75 8.00 7.63 19.28; Si76 11.22 7.61 19.29"}, {"state": "N in the sixth atomic layer", "formula": "Ge₃₂Si₁₉₁NH₃₂", "forms_relaxed_by_dft": 3, "bonded_neighbours_Å": {"N87": "Si71 1.84, Si102 1.84, Si103 1.85"}, "loewdin_charges_e": {"N87": -0.86, "mean of all atoms": 0.04}, "moments_muB": {"cell": 1.0, "Si75": 0.43}, "gap_eV": {"r²SCAN+rVV10": 0.63, "HSE06-D3(BJ)": 0.93}, "band_edges_from_the_vacuum_eV": {"r²SCAN+rVV10": {"highest_filled": -4.92, "lowest_empty": -4.29}, "HSE06-D3(BJ)": {"highest_filled": -4.97, "lowest_empty": -4.03}}, "dipole_e_Å": -0.03, "positions_Å": "Si71 7.66 4.11 18.82; N87 7.68 5.36 17.48; Si102 6.10 5.66 16.58; Si103 9.28 5.67 16.61"}, {"state": "N in the ninth atomic layer", "formula": "Ge₃₂Si₁₉₁NH₃₂", "forms_relaxed_by_dft": 3, "bonded_neighbours_Å": {"N139": "Si122 1.84, Si155 1.84, Si151 1.85"}, "loewdin_charges_e": {"N139": -0.86, "mean of all atoms": 0.04}, "moments_muB": {"cell": 1.0, "Si123": 0.46}, "gap_eV": {"r²SCAN+rVV10": 0.65, "HSE06-D3(BJ)": 0.99}, "band_edges_from_the_vacuum_eV": {"r²SCAN+rVV10": {"highest_filled": -4.95, "lowest_empty": -4.3}, "HSE06-D3(BJ)": {"highest_filled": -5.03, "lowest_empty": -4.04}}, "dipole_e_Å": -0.01, "positions_Å": "Si122 6.02 7.69 14.73; N139 7.27 7.69 13.38; Si151 7.59 6.09 12.51; Si155 7.59 9.28 12.51"}]}, "notes_on_the_results": {"doubts": ["As DFT relaxed the state “N in the third atomic layer (under a dimer row)”, Ge23–N39 formed.", "As DFT relaxed the state “N in the fourth atomic layer (under a dimer row)”, Ge15–Si43 formed.", "The slab is bonded otherwise in the state “N in the third atomic layer (between the dimer rows)” than in “N in the ninth atomic layer” (Si123–Si139 formed, and Ge23–N38 parted), so the energy between them includes that rebuilding.", "The slab is bonded otherwise in the state “N in the third atomic layer (under a dimer row)” than in “N in the ninth atomic layer” (Ge8–Si35 and Si123–Si139 formed), so the energy between them includes that rebuilding.", "The slab is bonded otherwise in the state “N in the fourth atomic layer (between the dimer rows)” than in “N in the ninth atomic layer” (Si123–Si139 formed, and Si38–N58 parted), so the energy between them includes that rebuilding.", "The slab is bonded otherwise in the state “N in the fourth atomic layer (under a dimer row)” than in “N in the ninth atomic layer” (Ge15–Si43, Ge16–Si43 and Si123–Si139 formed, and Si43–N59 parted), so the energy between them includes that rebuilding.", "The slab is bonded otherwise in the state “N in the sixth atomic layer” than in “N in the ninth atomic layer” (Si123–Si139 formed, and Si75–N87 parted), so the energy between them includes that rebuilding.", "In the state “N in the third atomic layer (between the dimer rows)”, Ge23–N38 has opened to 3.14 Å, so the dopant doesn't have all of that site's bonds."]}, "run_times": ["r²SCAN+rVV10 relaxation in our DFT code, with the learned potential PET-MAD choosing the steps, 16 runs (256 atoms): 970 to 2,902 s each on 16 vCPUs (AMD EPYC, Intel Xeon).", "r²SCAN+rVV10 single point in our DFT code, with a search for lower electronic states, 18 runs (256 atoms): 364 to 1,085 s each on 16 vCPUs (AMD EPYC, AMD EPYC 9755, Intel Xeon, Intel Xeon 6975P-C, Intel Xeon Platinum 8488C).", "a run of our DFT code that needed more memory, 2 runs (256 atoms): 1,049 to 1,157 s each on 16 vCPUs (Intel Xeon).", "r²SCAN+rVV10 relaxation in our DFT code, with the learned potential PET-MAD choosing the steps, 2 runs (256 atoms): 636 to 1,254 s each on 32 vCPUs (AMD EPYC, Intel Xeon).", "rev-vdW-DF2 single point in our DFT code, with a search for lower electronic states, 6 runs (256 atoms): 312 to 771 s each on 16 vCPUs (AMD EPYC, Intel Xeon, Intel Xeon 6975P-C).", "RPBE single point in our DFT code, with a search for lower electronic states, 6 runs (256 atoms): 210 to 342 s each on 16 vCPUs (AMD EPYC, Intel Xeon).", "HSE06-D3(BJ) single point in our DFT code, with a search for lower electronic states, 4 runs (256 atoms): 950 to 2,717 s each on 32 vCPUs (AMD EPYC, AMD EPYC 9755, Intel Xeon).", "HSE06-D3(BJ) single point in our DFT code, with a search for lower electronic states, 2 runs (256 atoms): 46 to 50 s each on one H100."]}